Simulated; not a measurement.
{"formula": "MgNiCo3O8", "space_group": "R-3m", "property": "effective masses", "method": {"name": "r²SCAN+U without spin–orbit coupling or phonons, as the bare bands' conductivity masses, averaged over each edge's carriers at 300 K", "program": "The DFT code and BoltzTraP2 26.3.1"}, "notes": ["A carrier's mass is the harmonic mean over directions.", "The distance to the next band is the least at one k-point, among the states within 0.1 eV of the edge.", "A density-of-states mass is that of one band with both spins which would hold as many carriers.", "The moments are held in their order, which a real crystal may have lost at 300 K. Another order, even of nearly the same energy, can halve or double a heavy mass.", "Values are capped at 50 mₑ. A heavier mass is only rough, and the interpolation's noise can make it far too light.", "These masses can depend strongly on the U, and with the same U two codes differed by a quarter in one of our tests. Real carriers in such a crystal may hop as small polarons, which are left out.", "Coordinates of k are in the reciprocal axes of the conventional cell.", "The remaining notes are on the crystal's structure and ground state.", "In our tests on oxides, the gap in r²SCAN with a U missed measured ones by 0.5 eV on average, and was about as often too wide as too narrow.", "r²SCAN+U can choose the wrong magnetic order, or give one to a crystal that really has none."], "caution": "Some of these results are doubtful; see the notes after them.", "values": {"electron_mass_mₑ": 6.4, "electron_masses_by_direction_mₑ": {"in the ab plane": 4.3, "along c": "over 50"}, "electron_density_of_states_mass_mₑ": 11, "effective_density_of_conduction_states_at_300_K_per_cm3": 9.1e+20, "conduction_bottom_at": "near k = (0.35, 0.3, 0.41)", "distance_to_the_next_conduction_band_of_its_spin_eV": 0.2, "distance_to_the_conduction_bottom_of_the_other_spin_eV": 0.1, "hole_mass_mₑ": 1.9, "hole_masses_by_direction_mₑ": {"in the ab plane": 1.3, "along c": 14}, "hole_density_of_states_mass_mₑ": 3.5, "effective_density_of_valence_states_at_300_K_per_cm3": 1.6e+20, "valence_top_at": "zone-boundary point k = (0, 0.5, 1)", "distance_to_the_next_valence_band_of_its_spin_eV": 0.49, "distance_to_the_valence_top_of_the_other_spin_eV": 0.48}, "structure": {"cell": {"a": 5.692, "c": 14.594}, "sites": [["Mg", "3a", 0, 0, 0], ["Ni", "3b", 0, 0, 0.5], ["Co", "9d", 0.5, 0, 0.5], ["O", "6c", 0, 0, 0.2326], ["O", "18h", 0.1538, 0.8462, 0.0988]], "relaxed_in": "r²SCAN+U (U = 2.4 eV on Ni and 2.3 eV on Co)", "starting_structure": "a calculated one from the Materials Project"}, "ground_state": {"method": "r²SCAN+U", "program": "dft", "energy_above_hull_meV_per_atom": 107, "magnetic_order": "ferrimagnetic", "kind_of_order_is_decided_in_this_method": false}, "notes_on_the_results": {"notes": ["Electrons, whose edge lies at a point near k = (0.35, 0.3, 0.41): 4.30 mₑ in the ab plane and 150 along c, with a harmonic mean of 6.35. Their density-of-states mass, that of one band with both spins which would hold as many carriers as all their valleys do, is 10.9 mₑ. At the edge's own wavevector, the next band of its spin lies 0.46 eV higher. Among the states within 0.1 eV of the edge, that vertical distance falls to about 0.20 eV. The other spin's edge lies about 0.10 eV higher.", "HSE06 puts the conduction bottom at zone-boundary point k = (0.5, 0, 0.5), so the electrons' masses may differ from these.", "The gap of these bands, 1.12 eV, is well under HSE06's, 2.05, but HSE06 can overstate the gaps of such compounds, so either may be the nearer.", "The remaining notes are on the crystal's structure and ground state.", "Another structure of this formula, one from the Materials Project in space group R3m, lies 28 meV per atom below the crystal.", "The magnetic order is undecided, since the lowest states are too close to rank with confidence."], "on_the_method": {"known_error": "We have no test on magnets or on bands as narrow as its electrons', whose masses depend strongly on the functional and the U, and whose real carriers often hop as small polarons."}}, "run_times": {"this_property": ["r²SCAN+U single point with band energies, 5 runs (13 atoms, 7×7×7 k-mesh, spin-polarised): from 13 s (bands at 49 k-points) to 36 s (bands at 320 k-points) on 16 vCPUs (AMD EPYC), summing to 1.8 min.", "r²SCAN+U single point with band energies (13 atoms, 7×7×7 k-mesh, bands at 1 k-point, spin-polarised): 17 s on 4 vCPUs (AMD EPYC).", "BoltzTraP2, band interpolation and Boltzmann transport (13 atoms, 8 bands, 555 irreducible k-points): 11 s on 4 vCPUs (AMD EPYC).", "Together these used 31 vCPU-minutes."]}}